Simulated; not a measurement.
{"formula": "Ag2SO4", "space_group": "Fddd", "property": "vacancy", "of": {"defect": "Ag vacancy", "charge": 0}, "method": {"name": "r²SCAN supercell, relaxed in a fixed cell", "program": "dft", "known_error": "In 25 pure metals the vacancy's energy was 0.3 eV from the measured one on average and up to 1.1 eV off, and five vacancies other than O's in compounds with a gap were 0.2 to 1.1 eV too low; no alloy or metallic compound was checked, and of magnetic compounds only two oxides, whose O vacancies were 0.3 and 0.9 eV too high."}, "notes": ["It is in a supercell of 84 atoms that repeats every 10.5 Å.", "In the compound the chemical potential of Ag is at most its element's, and wherever it is lower, the vacancy costs less by as much.", "Only the neutral defect was calculated, though in a crystal with a gap a charged one may cost less.", "The remaining notes are on the crystal's structure and ground state.", "r²SCAN puts Cu's and Ag's filled d levels too high, so such a compound's gap is typically 0.8 to 1.5 eV too narrow, and can close."], "caution": "Some of these results are doubtful; see the notes after them.", "values": {"formation_energy_with_its_atom_put_in_its_element_eV": 0.79, "the_same_with_no_atom_moved_eV": 1.09, "element_as": "fcc Ag (space group Fm-3m)", "change_of_net_moment_muB": null}, "structure": {"origin_choice": 2, "cell": {"a": 5.573, "b": 10.963, "c": 12.541}, "sites": [["Ag", "16f", 0.125, 0.4263, 0.125], ["S", "8a", 0.125, 0.125, 0.125], ["O", "32h", 0.0267, 0.2955, 0.4436]], "relaxed_in": "r²SCAN", "starting_structure": "a measured one from the Crystallography Open Database"}, "ground_state": {"method": "r²SCAN", "program": "dft", "energy_above_hull_meV_per_atom": 0, "magnetic_order": "none"}, "notes_on_the_results": {"notes": ["Relaxing moves the nearest atoms: 6 O by 0.07 Å outwards on average.", "It has no moment in this cell, where both spins share an odd number of electrons equally, though a lone vacancy would have at least one unpaired. The crystal's gap in r²SCAN is 1.69 eV, and the vacancy leaves 1.0 holes in the valence band or near it. Electrons or holes crowd the band of so small a cell, and an estimate of that, 0.04 eV, has been taken off the energy.", "Many real oxides, nitrides and halides trap a hole on one or two anions beside a cation's vacancy, and a functional without exact exchange tends to spread it. So such a vacancy's empty levels may lie much deeper in the gap, and nothing here shows that it is a shallow acceptor.", "A learned potential (PET-OMat) gave DFT its first guess, and found no other low minimum by pushing the atoms around this vacancy.", "The remaining notes are on the crystal's structure and ground state.", "Its cell's b ends 7% longer than in the measured structure from which it began, which is beyond the usual error."]}, "run_times": {"this_property": ["The learned potential PET-OMat, relaxations of a supercell with a vacancy (83 atoms, 1 defect position): 4.4 min on 16 vCPUs (AMD EPYC).", "r²SCAN relaxation in a fixed cell, 2 runs (8 k-points): 37 s (83 atoms, 5 steps) and 51 s (84 atoms, 6 steps) on 16 vCPUs (AMD EPYC).", "r²SCAN single point, 4 runs (83 atoms): from 25 s (8 k-points) to 61 s (8 k-points, spin-polarised) on 16 vCPUs (AMD EPYC), summing to 2.8 min.", "r²SCAN single point, 2 runs (14 atoms): 8 s (96 k-points) and 8 s (48 k-points) on 4 vCPUs (AMD EPYC).", "Together these used 2.3 vCPU-hours.", "Its runs, timed or not, include those on the perfect crystal, but not any shared ones behind its element's energy."]}}